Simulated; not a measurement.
{"formula": "Sr8In", "space_group": "I4/mmm", "property": "Bader charges", "method": {"name": "r²SCAN, with Bader's analysis of the density", "program": "our DFT code", "known_error": "In our tests on over 100 crystals, our DFT code's and VASP's mean charges of an element differed by 0.01 e in the median, and by about 0.3 e at most, in perchlorates, where our DFT code's match a calculation with all the electrons."}, "notes": ["Sites are numbered by element in the order of the structure's list, and are given only where an element's atoms differ by 0.05 e or more.", "A Bader charge is not an oxidation state: in a salt it's usually smaller, and in an alloy it also counts how the atoms share the space.", "Our own script averages the atoms' charges, and gives any maximum of the density on a bond between two like atoms of a non-metal or metalloid to those atoms.", "Electrons between the atoms, as in an electride, count as an atom's unless the density has a maximum there."], "caution": "The crystal's structure or ground state is in some doubt; see the notes after the results.", "structure": {"cell": {"a": 12.331, "c": 5.757}, "sites": [["Sr", "8h", 0.3465, 0.3465, 0], ["Sr", "8i", 0.3205, 0, 0], ["In", "2a", 0, 0, 0]], "relaxed_in": "r²SCAN", "starting_structure": "a calculated one from the Alexandria database"}, "values": {"mean_charges_e": {"Sr": 0.33, "In": -2.67}, "charges_of_unlike_sites_e": {"Sr1": -0.11, "Sr2": 0.77}, "mean_basin_volumes_Å3": {"Sr": 44.9, "In": 78.4}}, "ground_state": {"method": "r²SCAN", "program": "our DFT code", "energy_above_hull_meV_per_atom": 84, "magnetic_order": "none"}, "notes_on_the_results": {"notes": ["The remaining notes are on the crystal's structure and ground state.", "Started from a learned potential's guess instead, DFT relaxes the crystal into another form, with space group I4/mmm and 50.03 Å³ per atom, which is 21 meV per atom lower, and which the energy above the hull doesn't count."]}, "run_times": {"this_property": ["Our DFT code, r²SCAN single point with Bader charges (9 atoms, 192 k-points): 27 s on 4 vCPUs (Intel Xeon)."]}}